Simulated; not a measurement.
{"formula": "C10H7N3O", "space_group": "P-1", "property": "spin–orbit splittings at the band edges", "method": {"name": "r²SCAN with spin–orbit coupling", "program": "dft", "known_error": "In our tests on 11 semiconductors with no atom heavier than tellurium, r²SCAN's split-off energies were typically 5% under the measured ones (in Carrier and Wei, arXiv:cond-mat/0403409), while its gaps are usually too narrow, and its spin splittings have had only one test against measurement (Sakano et al., arXiv:1205.3005)."}, "notes": ["The bands, and so the gap, were made self-consistent with spin–orbit coupling, with no atom moved.", "The crystal has an inversion, which with time reversal keeps every level twofold, so no band's spins are split.", "Coordinates of k are in the reciprocal axes of the conventional cell.", "The remaining notes are on the crystal's structure and ground state.", "In a crystal of molecules, the gap in r²SCAN+rVV10 was typically 35 to 45% narrower than by G₀W₀ in our tests."], "values": {"r²SCAN_gap_without_the_coupling_eV": 2.53, "r²SCAN_gap_with_the_coupling_eV": 2.53, "valence_top_at": "near k = (0.33, −0.21, 0.17)", "conduction_bottom_at": "Γ", "valence_spin_splitting_meV": 0, "valence_spin_splitting_coefficient_α_eV_Å": 0, "conduction_spin_splitting_meV": 0, "conduction_spin_splitting_coefficient_α_eV_Å": 0}, "structure": {"cell": {"a": 6.08, "b": 6.934, "c": 10.729, "alpha": 79.97, "beta": 76.6, "gamma": 67.52}, "sites": [["C", "2i", 0.0462, 0.2595, 0.454], ["C", "2i", 0.067, 0.2098, 0.5881], ["C", "2i", 0.0859, 0.3326, 0.2498], ["C", "2i", 0.1023, 0.1239, 0.8479], ["C", "2i", 0.1184, 0.8311, 0.1887], ["C", "2i", 0.1362, 0.7888, 0.318], ["C", "2i", 0.1509, 0.6607, 0.7056], ["C", "2i", 0.2004, 0.3607, 0.1233], ["C", "2i", 0.2892, 0.1633, 0.6254], ["C", "2i", 0.3051, 0.1202, 0.7548], ["H", "2i", 0.1168, 0.0953, 0.9486], ["H", "2i", 0.2788, 0.8228, 0.1164], ["H", "2i", 0.3086, 0.7486, 0.3468], ["H", "2i", 0.3356, 0.5574, 0.8534], ["H", "2i", 0.4468, 0.1611, 0.5526], ["H", "2i", 0.4768, 0.0824, 0.7841], ["H", "2i", 0.4875, 0.6515, 0.7089], ["O", "2i", 0.1757, 0.7075, 0.5766], ["N", "2i", 0.2035, 0.2834, 0.3544], ["N", "2i", 0.2984, 0.3821, 0.018], ["N", "2i", 0.3402, 0.6183, 0.7597]], "relaxed_in": "r²SCAN+rVV10", "starting_structure": "a measured one from the Crystallography Open Database"}, "ground_state": {"method": "r²SCAN+rVV10", "program": "dft", "energy_above_hull_meV_per_atom": 252, "magnetic_order": "none"}, "notes_on_the_results": {"notes": ["Without the coupling, neither edge is a threefold level that lies clear of the other bands, so no split-off energy is given.", "The remaining notes are on the crystal's structure and ground state.", "Its volume ends 5% smaller than in the measured structure from which it began. The calculation leaves out thermal and zero-point expansion."]}, "run_times": {"this_property": ["r²SCAN single point, 2 runs (42 atoms): 6 s (24 k-points) and 13 s (108 k-points) on 16 vCPUs (AMD EPYC).", "r²SCAN single point with band energies, 3 runs (42 atoms, 24 k-points): from 8 s (bands at 37 k-points) to 16 s (bands at 114 k-points) on 16 vCPUs (AMD EPYC), summing to 33 s.", "r²SCAN+SOC single point with band energies (42 atoms, 24 k-points, with a search for the band edges over many further k-points): 17 s on 16 vCPUs (AMD EPYC).", "Together these used 18 vCPU-minutes."]}}